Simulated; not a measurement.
{"formula": "Rb2HgPuCl6", "space_group": "P-1", "property": "effective masses", "method": {"name": "r²SCAN+rVV10 without spin–orbit coupling or phonons, as the bare bands' conductivity masses, averaged over each edge's carriers at 300 K", "program": "The DFT code and BoltzTraP2 26.3.1", "known_error": "We have no test on magnets or on bands as narrow as its electrons', whose masses depend strongly on the functional, and whose real carriers often hop as small polarons."}, "notes": ["A carrier's mass is the harmonic mean over directions.", "The distance to the next band is the least at one k-point, among the states within 0.1 eV of the edge.", "A density-of-states mass is that of one band with both spins which would hold as many carriers.", "The moments are held in their order, which a real crystal may have lost at 300 K. Another order, even of nearly the same energy, can halve or double a heavy mass.", "In reality an actinide's 5f bands are much changed by spin–orbit coupling and by correlation, which are left out, so the figures for any edge that is made of them are only a rough guide.", "Coordinates of k are in the reciprocal axes of the conventional cell.", "The remaining notes are on the crystal's structure and ground state.", "A partly filled 5f shell has several states in r²SCAN, and a calculation can end in one that is up to 0.1 eV per atom above the lowest, with another gap and another ranking of the magnetic orders. An order of the 5f electrons can distort a crystal far more here than it really does: in our tests it strained a cubic one by 3.5%.", "r²SCAN puts the filled 5f levels of plutonium too high and the empty ones too low, so the real gap may be much wider than r²SCAN's, as it was by 1.5 to 2 eV in our tests of three dioxides.", "r²SCAN+rVV10 can choose the wrong magnetic order, or give one to a crystal that really has none."], "caution": "Some of these results are doubtful; see the notes after them.", "values": {"electron_mass_mₑ": 16, "electron_masses_by_direction_mₑ": {"at 13° from [1−11]": 8.9, "at 17° from [11−1]": 25, "at 17° from [011]": 27}, "electron_density_of_states_mass_mₑ": 7.5, "effective_density_of_conduction_states_at_300_K_per_cm3": 5.1e+20, "conduction_bottom_at": "zone-boundary point k = (0.5, 0, 0.5)", "distance_to_the_next_conduction_band_of_its_spin_eV": 0.23, "distance_to_the_conduction_bottom_of_the_other_spin_eV": 1.14, "hole_mass_mₑ": 2.4, "hole_masses_by_direction_mₑ": {"at 5° from [1−11]": 1.3, "at 20° from [10−1]": 3.3, "at 8° from b": 5.4}, "hole_density_of_states_mass_mₑ": 1.6, "effective_density_of_valence_states_at_300_K_per_cm3": 5.2e+19, "valence_top_at": "zone-boundary point k = (0, 0.5, 0)", "distance_to_the_next_valence_band_of_its_spin_eV": 0.67, "distance_to_the_valence_top_of_the_other_spin_eV": 0.13}, "structure": {"cell": {"a": 6.98, "b": 7.146, "c": 8.083, "alpha": 71.85, "beta": 71.42, "gamma": 62.15}, "sites": [["Rb", "2i", 0.2142, 0.2052, 0.252], ["Hg", "1a", 0, 0, 0], ["Pu", "1h", 0.5, 0.5, 0.5], ["Cl", "2i", 0.1517, 0.6543, 0.3685], ["Cl", "2i", 0.3231, 0.3083, 0.8018], ["Cl", "2i", 0.3299, 0.8501, 0.6244]], "relaxed_in": "r²SCAN+rVV10", "starting_structure": "a calculated one from the Alexandria database"}, "ground_state": {"method": "r²SCAN+rVV10", "program": "dft", "energy_above_hull_meV_per_atom": 136, "magnetic_order": "ferromagnetic", "kind_of_order_is_decided_in_this_method": false}, "notes_on_the_results": {"notes": ["The gap of these bands, 0.49 eV, is well under HSE06's, 1.21, so their edges may be other states than the real ones, or have other shapes.", "The remaining notes are on the crystal's structure and ground state.", "The crystal's relaxation began in space group R3 with 10 atoms in the primitive cell, and didn't keep that symmetry.", "The ground state's moments on plutonium are the spins alone, without the orbital moments that spin–orbit coupling brings. The real moments on plutonium, and their order, may be quite different, or they may vanish.", "The magnetic order is undecided, since the lowest states are too close to rank with confidence.", "The gap depends on the order: in r²SCAN+rVV10 and on the same k-points, another state, with opposed spins and no net moment, has a gap that is 0.09 eV wider."]}, "run_times": {"this_property": ["r²SCAN+rVV10 single point with band energies, 5 runs (10 atoms, 144 k-points, spin-polarised): from 2.2 min (bands at 92 k-points) to 5.0 min (bands at 305 k-points) on 16 vCPUs (Intel Xeon), summing to 20 min.", "BoltzTraP2, band interpolation and Boltzmann transport (10 atoms, 5 bands, 624 irreducible k-points): 9 s on 4 vCPUs (Intel Xeon).", "Together these used 5.3 vCPU-hours."]}}